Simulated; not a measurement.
{"formula": "C24H16CoN10Se2", "space_group": "P-1", "property": "refractive index and optical absorption", "method": {"name": "r²SCAN+rVV10 by independent particles, moved to HSE06's gap, without excitons, local fields, phonons or spin–orbit coupling", "program": "dft", "known_error": "We have no test on magnets, and in our tests on 54 other crystals with direct gaps over 1.2 eV, it missed the refractive index measured below the gap by 3% on average."}, "notes": ["HSE06 can open a false gap in a magnetic chalcogenide, pnictide or intermetallic compound of V, Cr, Fe, Co or Ni that is really a metal, or make a real gap far too wide: in one of our tests three times the measured one.", "The onsets share the error of HSE06's gap. In our tests on 44 magnetic insulators of 3d metals, HSE06 missed the measured gap, mostly an edge of absorption, by 0.7 eV on average, and was usually too wide.", "Coordinates of k are in the reciprocal axes of the conventional cell.", "The remaining notes are on the crystal's structure and ground state.", "Without a U, the gap in r²SCAN+rVV10 of a compound with moments on an open d shell can be several times too narrow.", "r²SCAN+rVV10 can choose the wrong magnetic order, or give one to a crystal that really has none."], "caution": "Some of these results are doubtful; see the notes after them.", "structure": {"cell": {"a": 7.973, "b": 8.393, "c": 9.315, "alpha": 82.02, "beta": 73.78, "gamma": 77.41}, "sites": [["Co", "1a", 0, 0, 0], ["C", "2i", 0.0014, 0.7981, 0.7333], ["C", "2i", 0.2538, 0.1545, 0.7287], ["C", "2i", 0.2903, 0.4897, 0.8638], ["C", "2i", 0.3438, 0.3636, 0.9612], ["C", "2i", 0.3613, 0.8212, 0.9939], ["C", "2i", 0.3907, 0.94, 0.8659], ["C", "2i", 0.4063, 0.504, 0.2756], ["C", "2i", 0.4148, 0.1706, 0.6269], ["C", "2i", 0.4162, 0.5565, 0.7449], ["C", "2i", 0.4309, 0.9338, 0.3529], ["C", "2i", 0.4433, 0.0513, 0.232], ["C", "2i", 0.4735, 0.6991, 0.0602], ["N", "2i", 0.0156, 0.1481, 0.1523], ["N", "2i", 0.1849, 0.7024, 0.185], ["N", "2i", 0.1925, 0.8162, 0.0737], ["N", "2i", 0.2413, 0.043, 0.8462], ["N", "2i", 0.3557, 0.6303, 0.1785], ["H", "2i", 0.1303, 0.2335, 0.717], ["H", "2i", 0.1502, 0.5397, 0.8769], ["H", "2i", 0.2476, 0.3108, 0.0508], ["H", "2i", 0.302, 0.9248, 0.4295], ["H", "2i", 0.2988, 0.4609, 0.3609], ["H", "2i", 0.3254, 0.1348, 0.2148], ["H", "2i", 0.3709, 0.6561, 0.6694], ["H", "2i", 0.4169, 0.2639, 0.5342], ["Se", "2i", 0.0223, 0.713, 0.564]], "relaxed_in": "r²SCAN+rVV10", "starting_structure": "a measured one from the Crystallography Open Database"}, "values": {"refractive_index_at_long_wavelengths": 1.9, "electronic_permittivity": 3.61, "refractive_index_at_589_nm": 1.97, "refractive_index_at_589_nm_by_polarisation": {"at 29° from b": 1.78, "at 36° from a": 2.0, "at 34° from c": 2.13}, "birefringence_at_long_wavelengths": 0.316, "birefringence_at_589_nm": 0.352, "abbe_number": 14, "onset_of_direct_absorption_at_1_per_μm_eV": 3.32, "onset_above_band_gap_eV": 0.45, "onset_of_direct_absorption_at_10_per_μm_eV": 3.38, "direct_absorption_at_589_nm_per_μm": 0, "efficiency_of_an_ideal_solar_cell_0.5_μm_thick_by_direct_absorption_percent": 2.4}, "ground_state": {"method": "r²SCAN+rVV10", "program": "dft", "energy_above_hull_meV_per_atom": 270, "magnetic_order": "ferromagnetic", "kind_of_order_is_decided_in_this_method": false}, "notes_on_the_results": {"notes": ["Every transition is moved up by 1.53 eV, which makes the least direct gap 2.87 eV, as in HSE06. That is also its band gap.", "The transition across r²SCAN+rVV10's least direct gap, at the zone-boundary point k = (0, 0.5, 0.5), is forbidden or nearly so: its Kane energy 2|p|²/m is under 0.01 eV. The first transition at that point whose mean Kane energy is 1 eV or more lies 1.89 eV higher.", "Direct absorption that is under 1 per μm, but can still matter in a thick piece, begins at the least direct gap of 2.87 eV.", "Some polarisation reaches 1 per μm at 3.31 eV, and at 3.50 eV all of them do, a spread of 0.20 eV. The first polarisation lies at 33° from c and the last at 39° from b, 86° apart.", "Up to 10 eV, the mean ε₂, smoothed by 0.1 eV, has 5 peaks, of which the lowest in energy and the most prominent are 1.4 at 3.5 eV, 4.4 at 4.7 eV, 3.4 at 5.7 eV and 5.3 at 7.1 eV.", "Sunlight (AM1.5G) offers 2.6 mA/cm² above the band gap of 2.87 eV, of which a film 500 nm thick on a mirror, with no reflection at its front, absorbs 1.0. With only the radiative loss of a perfect absorber with that gap, a film's efficiency would be 2.4%. That is as uncertain as the absorption near the edge.", "The shift exceeds the gap that it corrects, so the strength of the absorption near the edge is uncertain. Where that absorption is strong, the index is uncertain too, even at long wavelengths. In a magnet one shift for all transitions is crude, and those within an ion's own shell, which colour many such crystals, are missing.", "The remaining notes are on the crystal's structure and ground state.", "The magnetic order is undecided, since the lowest states are too close to rank with confidence. The spins lie 8.0 Å or more apart and hardly couple, so they would be paramagnetic at all but the lowest temperatures.", "The gap depends on the order: in r²SCAN+rVV10 and on the same k-points, another state, with opposed spins and no net moment, has a gap that is 0.06 eV wider.", "With one of its ions in another spin state, the crystal lies lower than in the state to which the values belong."]}, "run_times": {"this_property": ["HSE06 single point with band energies (53 atoms, 12 k-points, bands at 6 k-points, spin-polarised): 2.9 min on 16 vCPUs (Intel Xeon).", "r²SCAN+rVV10 single point with independent-particle optics (53 atoms, 80 k-points, 248 bands, k·p interpolation between the k-points, spin-polarised): 3.5 min on 16 vCPUs (Intel Xeon).", "r²SCAN+rVV10 single point with independent-particle optics (53 atoms, 80 k-points, 1 k-point for the optics, 70 empty bands, spin-polarised): 4.1 min on 16 vCPUs (Intel Xeon).", "Together these used 2.8 vCPU-hours."]}}